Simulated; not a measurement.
{"property": "adsorption energy", "adsorbate": "SiI4", "adsorbate_name": "silicon tetraiodide", "adsorbate_formula": "I4Si", "surface": "bare monoclinic HfO₂(-111)", "series": ["Adsorption of the compounds SiX4 on bare monoclinic HfO₂(-111), changing the ligands", "Adsorption of the compounds MI4 on bare monoclinic HfO₂(-111), changing the central atom M", "Adsorption of SiI4 on bare oxides, changing the oxide", "Adsorption of SiI4 on monoclinic HfO₂(-111), changing how the surface is ended"], "definition": "The energy of the slab with one adsorbate, less those of the relaxed clean slab and the free adsorbate, so that a negative one means binding. It has no zero-point, thermal or spin–orbit term.", "method": "Plane-wave PAW DFT, with a dipole correction and Gaussian smearing of 0.01 eV, extrapolated to none. r²SCAN+rVV10 relaxed the slabs at a cutoff of 570 eV with the Γ point. rev-vdW-DF2, RPBE-D3, HSE06-D3 and ωB97M-V are self-consistent single points on those structures, at 510 eV (570 for ωB97M-V). D3 is the dftd3 library's, with zero damping for RPBE and Becke–Johnson damping for HSE06. The free adsorbate is in a box, at Γ. The DFT code's cutoffs are the middle of a smooth edge, and its single points have its search for lower electronic states. The slab's runs have no spin, and that with the adsorbate was tested for a magnetic state.", "slab": "The slab was cut from the bulk crystal, with 3 trilayers, of which the lowest is held. Its back is bare and relaxed. Its cell has 72 O and 36 Hf, and one adsorbate on one side, which is 0.76 per nm².", "search": "The learned potential PET-MAD with D3 and another learned potential proposed poses from 208 starts and 48 further moves. DFT took a few steps in 12 trials, and went on to relax 5. The search was for the whole molecule, and didn't look for its reactions, whose products may lie much lower. Starts were put in contact, so a barrier may lie between the gas and a structure here.", "known_errors": "Against 25 measured energies of small molecules on bare MgO, TiO₂ and ZnO, r²SCAN+rVV10 passed our check. It missed them by 0.12 eV on average (20% of their mean), always binding too strongly, and changes between like cases by 0.08 eV (23%). The other methods' errors in the energies were 9% in rev-vdW-DF2, 17% in RPBE-D3, 24% in HSE06-D3 and 19% in ωB97M-V. None of those adsorbates had I or Si, so this case counts as unchecked. In 76 adsorptions of molecules on silicon and, less often, its oxide and nitride, mostly weak ones, the mean differences from our values corrected to CCSD(T) were 8% (0.05 eV) for r²SCAN+rVV10, 10% for rev-vdW-DF2, 12% for ωB97M-V, 15% for RPBE-D3 and 17% for HSE06-D3. In 70 random cases, two searches that were at least as thorough as this one differed by over 0.05 eV in five (by up to 1.2 eV, or about 50%), and in a sixth only one of them found a minimum with the molecule whole. So a lower structure is missed in a few per cent or more. In 25 cases, 1.3 to 2 times the area moved the energy by 0.02 eV on average (1%), and 0.19 at most. In 27 cases on nine crystalline faces, a slab half as thick again moved it by 0.01 eV on average (1%) and 0.08 at most, but on rutile TiO₂(110) the thickness moved it by up to 0.3 eV (12%).", "adsorption_energy_eV": {"r²SCAN+rVV10": -1.1, "rev-vdW-DF2": -0.86, "RPBE-D3": -0.85, "HSE06-D3": -1.49, "ωB97M-V": -1.19}, "agreement": "The 5 functionals agree on the sign. They span 0.64 eV, or 58% of r²SCAN+rVV10's value.", "lower_product_from_another_start": {"about": "So in r²SCAN+rVV10 the whole adsorbate is at best metastable. The barrier to this wasn't calculated and may be high, and other products may lie lower.", "binding": "It is split into I3Si (bonded to the surface's Hf and O) and I (bonded to the surface's Hf). Within the adsorbate 1 I–Si bond opened.", "energy_from_the_same_zero_eV": {"r²SCAN+rVV10": -3.31, "rev-vdW-DF2": -2.77, "RPBE-D3": -2.65, "HSE06-D3": -3.82, "ωB97M-V": -3.57}}, "log10_of_the_desorption_rate_per_s": {"about": "Only an estimate, which takes the binding energy for the barrier. Its prefactor of 1e16 per second is assumed, and could be off by two or three powers of ten. Each 0.1 eV of error in the energy is about another, and r²SCAN+rVV10 mostly binds too strongly, so the true rate is probably higher, and may lie outside the range. A reaction may come first.", "150 °C": {"r²SCAN+rVV10": 3, "range_over_the_functionals": [-2, 6]}, "300 °C": {"r²SCAN+rVV10": 6, "range_over_the_functionals": [3, 9]}}, "in_r²SCAN+rVV10": {"geometry": {"about": "A bond here is a distance within 0.4 Å of the sum of two covalent radii, or 0.3 Å with H.", "binding": "2 of its I are each bonded to 1 Hf of the surface.", "bonds_to_the_surface": {"adsorbate I (which had bonds to 1 Si) to surface Hf (which had bonds to 6 O)": {"ang": [3.34, 3.48], "bond_index_ICOBI": [null, null]}}, "height_of_its_lowest_I_over_the_outermost_O_ang": 1.92, "its_most_changed_bonds_free_and_adsorbed_ang": {"I–Si": [[2.438, 2.463], [2.438, 2.457], [2.438, 2.432], [2.438, 2.435]]}, "largest_move_in_the_slab_but_for_H_ang": {"O": 0.08}, "shortest_distance_to_its_periodic_images_ang": 8.03}, "parts_of_the_energy_eV": {"straining_the_slab": 0.1, "straining_the_adsorbate": 0.03, "joining_the_two_in_those_shapes": -1.23}, "rVV10's_term_within_the_whole_eV": -0.63, "bader_charges_e": {"net_on_the_adsorbate's_atoms": 0.07, "at_its_closest_bonds_before_and_after": {"adsorbate I (which had bonds to 1 Si)": [-0.51, -0.47], "surface Hf (which had bonds to 6 O)": [2.69, 2.68]}}, "dipole_of_the_free_adsorbate_debye": 0.02, "shift_of_the_vacuum_level_on_adsorption_eV": -0.38, "vibrations": {"about": "Harmonic and unscaled. The slab is fixed but for atoms bonded to the adsorbate (unless 6.5 or more times as heavy as their partner), so some modes are partly the slab's. The zero-point change is with all of it fixed. The adsorbed list has only modes with over 12% of their kinetic energy on the adsorbate. Modes against the surface are rough, and those under 100 cm⁻¹ aren't listed.", "free_per_cm": [404, 402, 402, 168], "adsorbed_per_cm": [417, 390, 386, 164, 102], "change_of_zero_point_energy_on_adsorption_eV": 0.01}, "other_relaxed_structures": [{"binding": "3 of its I are each bonded to 1 Hf of the surface.", "closest_bonds": ["adsorbate I (which had bonds to 1 Si) to surface Hf (which had bonds to 6 O), 3.26 Å", "adsorbate I (which had bonds to 1 Si) to surface Hf (which had bonds to 6 O), 3.42 Å"], "energy_from_the_same_zero_eV": -1.05}, {"binding": "1 of its I is bonded to 1 Hf of the surface.", "closest_bonds": ["adsorbate I (which had bonds to 1 Si) to surface Hf (which had bonds to 6 O), 3.44 Å"], "energy_from_the_same_zero_eV": -0.92}], "structure": {"about": "In Å, from the slab's nearest atom, with z along the outward normal.", "cell_ang": [[11.87, 0.0, 0.0], [-4.945, 11.033, 0.0], [0.0, 0.0, 30.0]], "adsorbate": ["Si 3.43 2.43 2.96", "I 5.27 1.01 2.15", "I 3.37 2.33 5.39", "I 3.73 4.78 2.29", "I 1.42 1.53 1.91"], "nearest_atoms_of_the_slab": ["O 0.00 0.00 0.00", "O 3.63 6.49 -0.46", "Hf 4.79 4.57 -0.87", "Hf 4.17 0.63 -1.13", "O 6.19 1.20 -1.21", "O -0.23 2.54 -1.00", "O 3.62 2.68 -0.61", "O 6.32 3.68 -0.01", "Hf 1.71 3.09 -1.42", "O 2.96 -0.93 -0.45", "O 5.41 -1.12 -0.92"]}}, "orbital_levels_from_the_vacuum_eV": {"about": "A thin slab's edges differ from a thick crystal's, and may be those of either face. An empty level within 1.2 eV of the vacuum is left out.", "r²SCAN+rVV10": {"clean_slab_over_the_whole_zone": {"highest_filled": -6.84, "lowest_empty": -2.36}, "free_adsorbate": {"highest_filled": -6.88, "lowest_empty": -3.25}, "clean_slab_on_the_mesh": {"highest_filled": -6.86, "lowest_empty": -2.3}, "with_the_adsorbate_on_the_mesh": {"highest_filled": -6.47, "lowest_empty": -3.3, "shares_of_those_on_the_adsorbate": [0.15, 0.91]}}, "HSE06": {"clean_slab_over_the_whole_zone": {"highest_filled": -7.52, "lowest_empty": -1.91}, "free_adsorbate": {"highest_filled": -7.33, "lowest_empty": -3.08}, "with_the_adsorbate_on_the_mesh": {"highest_filled": -7.05, "lowest_empty": -3.08, "shares_of_those_on_the_adsorbate": [0.49, 0.91]}}}, "runs_below": "They are those on the slab with its adsorbate, and any that ran out of memory. The references' had like inputs, and are left out with their warnings. The first steps were stopped after six on purpose, which the DFT code can call a failure.", "run_times": ["relaxations with a learned potential, and not DFT (113 atoms): 30 s on one shared H100.", "search for poses with the learned potential PET-MAD-S 1.6.0 and D3 (113 atoms): 1,173 s on 16 vCPUs (AMD EPYC).", "r²SCAN+rVV10 first steps from several poses in the DFT code, 4 runs (113 atoms): 526 to 774 s each on 8 vCPUs (Intel Xeon).", "r²SCAN+rVV10 relaxation, 4 runs (113 atoms): 112 to 316 s each on 8 vCPUs (AMD EPYC, Intel Xeon).", "r²SCAN+rVV10 forces at displaced structures, for vibrations, in the DFT code (113 atoms): 1,566 s on 8 vCPUs (AMD EPYC).", "run in the DFT code that needed more memory, 3 runs: 407 to 754 s each on 8 vCPUs (Intel Xeon).", "r²SCAN+rVV10 single point (113 atoms): 331 s on 16 vCPUs (Intel Xeon).", "r²SCAN+rVV10 single point, 3 runs (113 atoms): 356 to 699 s each on 8 vCPUs (Intel Xeon).", "rev-vdW-DF2 and RPBE single points, 2 runs (113 atoms): 54 to 74 s each on 8 vCPUs (AMD EPYC, Intel Xeon).", "HSE06 single point, 2 runs (113 atoms): 691 to 1,088 s each on 8 vCPUs (AMD EPYC, Intel Xeon).", "ωB97M-V single point, 2 runs (113 atoms): 1,235 to 1,310 s each on 16 vCPUs (AMD EPYC)."]}